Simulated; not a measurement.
{"series": "Quadrupole couplings: perfect cells of amorphous Ga–Zn oxide (Ga:Zn = 2:1)", "what_changes": "the cell, or the atom", "about": "These values are gathered from the members' own records, and the series may have further members that aren't given here. A pair of members is compared in the methods that have both. The methods disagree on it if two put it in opposite orders, each by more than any stated margin, and it's otherwise too close to tell if one is within that margin. Signs are counted likewise. A percentage is null where the mean size is within the margin. Agreement between methods doesn't show that they're right.", "quantities": [{"quantity": "the mean size of ⁷¹Ga's C_Q over a cell's atoms, in MHz", "methods_and_checks": ["Plane-wave PAW DFT in VASP 6.6.1, with the potentials In_d, Ga_d_GW, Zn, O and H, at 450 eV, in a periodic amorphous cell of about 72 metal atoms, made self-consistent at the one k-point (¼, ¼, ¼). Each run begins with a rough one in PBEsol, which in a charged cell gives a BRMIX warning, as it starts from neutral atoms. Every run is a single point at a structure that r²SCAN relaxed in our DFT code, in a cell that a learned potential had quenched. r²SCAN and LAK are meta-GGAs, and HSE06 is a screened hybrid. A quadrupole coupling, as NMR sees it, is C_Q = eQV_zz/h, where V_zz is the largest principal value in size of the electric field gradient at the nucleus, with the atoms at rest and no spin. η is that tensor's asymmetry, from 0 to 1, and near 1 the sign of C_Q means little. Q is 2.85783 for ²H, −25.58 for ¹⁷O, 772 for ¹¹⁵In, 107 for ⁷¹Ga and 122 for ⁶⁷Zn, in mb (Pyykkö, Mol. Phys. 116, 1328, 2018), the last good to 8%. The cores are frozen, so their polarisation is left out. Semicore r²SCAN frees the s and p shells under the metals' d shells, with their _sv_GW potentials at 520 eV. In, Ga and Zn count as bonded to O within 2.65, 2.35 and 2.5 Å, and to H within 2.45, 2.2 and 2.25, and H to O within 1.3. Against PySCF's r²SCAN with all electrons in 11 small molecules, the gradients at In, Ga and Zn were on average 10 to 12% too small with the usual potentials, and 2 to 4% with semicore ones, which free the next s and p shells. With either they were about 4% too small at O, and 3% too large at H. In four cells of amorphous InGaZnO₄, semicore potentials raised In's by 10%, Ga's by 9% and Zn's by 4%. No value here is corrected for that. In five defects' cells with the usual potentials, a cutoff of 600 eV or four k-points moved an element's in r²SCAN by under 1% on average. No larger cell was tried, and no second code has repeated a film. Against seven measured couplings of Zn, Ga and O in crystalline oxides and hydroxides, r²SCAN's median miss was 20%, which misses our bar of 15%, LAK's 20% and HSE06's 18%. r²SCAN's were 20 to 26% too small at three Ga, 43% at the one Zn, and up to 17% too large at three O. With semicore potentials, which we tried afterwards, its median miss was 18%. We found none at In or H, or in a film."], "members": [{"member": "cell 1", "r²SCAN": 15.0, "LAK": 15.1, "HSE06": 15.6, "semicore r²SCAN": 16.4}, {"member": "cell 2", "r²SCAN": 16.8, "LAK": 16.8, "HSE06": 17.4, "semicore r²SCAN": 18.3}, {"member": "cell 3", "r²SCAN": 15.0, "LAK": 15.0, "HSE06": 15.6, "semicore r²SCAN": 16.4}, {"member": "cell 4", "r²SCAN": 16.6, "LAK": 16.7, "HSE06": 17.3, "semicore r²SCAN": 18.2}, {"member": "cell 5", "r²SCAN": 16.1, "LAK": 16.2, "HSE06": 16.7, "semicore r²SCAN": 17.6}, {"member": "cell 6", "r²SCAN": 16.4, "LAK": 16.4, "HSE06": 17.0, "semicore r²SCAN": 18.0}, {"member": "cell 7", "r²SCAN": 16.6, "LAK": 16.7, "HSE06": 17.3, "semicore r²SCAN": 18.2}, {"member": "cell 8", "r²SCAN": 15.1, "LAK": 15.1, "HSE06": 15.6, "semicore r²SCAN": 16.4}], "agreement": {"margin": 0.2, "all methods": {"on_each_member's_sign": {"agree": 8, "disagree": 0}, "on_each_pair's_order": {"agree": 19, "disagree": 0, "too_close_to_tell": 9}}, "LAK against r²SCAN": {"on_each_member's_sign": {"agree": 8, "disagree": 0}, "on_each_pair's_order": {"agree": 19, "disagree": 0, "too_close_to_tell": 9}, "mean_difference": 0.05, "mean_absolute_difference_as_percent_of_the_mean_size": 0.3, "mean_absolute_difference_in_changes_between_members_as_percent_of_their_mean_size": 6.3}, "HSE06 against r²SCAN": {"on_each_member's_sign": {"agree": 8, "disagree": 0}, "on_each_pair's_order": {"agree": 20, "disagree": 0, "too_close_to_tell": 8}, "mean_difference": 0.612, "mean_absolute_difference_as_percent_of_the_mean_size": 3.8, "mean_absolute_difference_in_changes_between_members_as_percent_of_their_mean_size": 7.5}, "semicore r²SCAN against r²SCAN": {"on_each_member's_sign": {"agree": 8, "disagree": 0}, "on_each_pair's_order": {"agree": 20, "disagree": 0, "too_close_to_tell": 8}, "mean_difference": 1.49, "mean_absolute_difference_as_percent_of_the_mean_size": 9.3, "mean_absolute_difference_in_changes_between_members_as_percent_of_their_mean_size": 14.6}}}, {"quantity": "the mean size of ⁶⁷Zn's C_Q over a cell's atoms, in MHz", "methods_and_checks": ["Plane-wave PAW DFT in VASP 6.6.1, with the potentials In_d, Ga_d_GW, Zn, O and H, at 450 eV, in a periodic amorphous cell of about 72 metal atoms, made self-consistent at the one k-point (¼, ¼, ¼). Each run begins with a rough one in PBEsol, which in a charged cell gives a BRMIX warning, as it starts from neutral atoms. Every run is a single point at a structure that r²SCAN relaxed in our DFT code, in a cell that a learned potential had quenched. r²SCAN and LAK are meta-GGAs, and HSE06 is a screened hybrid. A quadrupole coupling, as NMR sees it, is C_Q = eQV_zz/h, where V_zz is the largest principal value in size of the electric field gradient at the nucleus, with the atoms at rest and no spin. η is that tensor's asymmetry, from 0 to 1, and near 1 the sign of C_Q means little. Q is 2.85783 for ²H, −25.58 for ¹⁷O, 772 for ¹¹⁵In, 107 for ⁷¹Ga and 122 for ⁶⁷Zn, in mb (Pyykkö, Mol. Phys. 116, 1328, 2018), the last good to 8%. The cores are frozen, so their polarisation is left out. Semicore r²SCAN frees the s and p shells under the metals' d shells, with their _sv_GW potentials at 520 eV. In, Ga and Zn count as bonded to O within 2.65, 2.35 and 2.5 Å, and to H within 2.45, 2.2 and 2.25, and H to O within 1.3. Against PySCF's r²SCAN with all electrons in 11 small molecules, the gradients at In, Ga and Zn were on average 10 to 12% too small with the usual potentials, and 2 to 4% with semicore ones, which free the next s and p shells. With either they were about 4% too small at O, and 3% too large at H. In four cells of amorphous InGaZnO₄, semicore potentials raised In's by 10%, Ga's by 9% and Zn's by 4%. No value here is corrected for that. In five defects' cells with the usual potentials, a cutoff of 600 eV or four k-points moved an element's in r²SCAN by under 1% on average. No larger cell was tried, and no second code has repeated a film. Against seven measured couplings of Zn, Ga and O in crystalline oxides and hydroxides, r²SCAN's median miss was 20%, which misses our bar of 15%, LAK's 20% and HSE06's 18%. r²SCAN's were 20 to 26% too small at three Ga, 43% at the one Zn, and up to 17% too large at three O. With semicore potentials, which we tried afterwards, its median miss was 18%. We found none at In or H, or in a film."], "members": [{"member": "cell 1", "r²SCAN": 21.9, "LAK": 22.2, "HSE06": 22.4, "semicore r²SCAN": 22.6}, {"member": "cell 2", "r²SCAN": 25.2, "LAK": 25.6, "HSE06": 25.7, "semicore r²SCAN": 26.1}, {"member": "cell 3", "r²SCAN": 23.3, "LAK": 23.7, "HSE06": 23.9, "semicore r²SCAN": 24.3}, {"member": "cell 4", "r²SCAN": 19.7, "LAK": 20.0, "HSE06": 20.1, "semicore r²SCAN": 20.4}, {"member": "cell 5", "r²SCAN": 23.5, "LAK": 23.9, "HSE06": 24.0, "semicore r²SCAN": 24.3}, {"member": "cell 6", "r²SCAN": 24.8, "LAK": 25.2, "HSE06": 25.3, "semicore r²SCAN": 25.8}, {"member": "cell 7", "r²SCAN": 25.5, "LAK": 25.9, "HSE06": 26.0, "semicore r²SCAN": 26.5}, {"member": "cell 8", "r²SCAN": 25.1, "LAK": 25.4, "HSE06": 25.5, "semicore r²SCAN": 25.8}], "agreement": {"margin": 0.2, "all methods": {"on_each_member's_sign": {"agree": 8, "disagree": 0}, "on_each_pair's_order": {"agree": 25, "disagree": 0, "too_close_to_tell": 3}}, "LAK against r²SCAN": {"on_each_member's_sign": {"agree": 8, "disagree": 0}, "on_each_pair's_order": {"agree": 25, "disagree": 0, "too_close_to_tell": 3}, "mean_difference": 0.362, "mean_absolute_difference_as_percent_of_the_mean_size": 1.5, "mean_absolute_difference_in_changes_between_members_as_percent_of_their_mean_size": 2.4}, "HSE06 against r²SCAN": {"on_each_member's_sign": {"agree": 8, "disagree": 0}, "on_each_pair's_order": {"agree": 25, "disagree": 0, "too_close_to_tell": 3}, "mean_difference": 0.487, "mean_absolute_difference_as_percent_of_the_mean_size": 2.1, "mean_absolute_difference_in_changes_between_members_as_percent_of_their_mean_size": 3.0}, "semicore r²SCAN against r²SCAN": {"on_each_member's_sign": {"agree": 8, "disagree": 0}, "on_each_pair's_order": {"agree": 25, "disagree": 0, "too_close_to_tell": 3}, "mean_difference": 0.85, "mean_absolute_difference_as_percent_of_the_mean_size": 3.6, "mean_absolute_difference_in_changes_between_members_as_percent_of_their_mean_size": 7.2}}}, {"quantity": "the mean size of ¹⁷O's C_Q over a cell's atoms, in MHz", "methods_and_checks": ["Plane-wave PAW DFT in VASP 6.6.1, with the potentials In_d, Ga_d_GW, Zn, O and H, at 450 eV, in a periodic amorphous cell of about 72 metal atoms, made self-consistent at the one k-point (¼, ¼, ¼). Each run begins with a rough one in PBEsol, which in a charged cell gives a BRMIX warning, as it starts from neutral atoms. Every run is a single point at a structure that r²SCAN relaxed in our DFT code, in a cell that a learned potential had quenched. r²SCAN and LAK are meta-GGAs, and HSE06 is a screened hybrid. A quadrupole coupling, as NMR sees it, is C_Q = eQV_zz/h, where V_zz is the largest principal value in size of the electric field gradient at the nucleus, with the atoms at rest and no spin. η is that tensor's asymmetry, from 0 to 1, and near 1 the sign of C_Q means little. Q is 2.85783 for ²H, −25.58 for ¹⁷O, 772 for ¹¹⁵In, 107 for ⁷¹Ga and 122 for ⁶⁷Zn, in mb (Pyykkö, Mol. Phys. 116, 1328, 2018), the last good to 8%. The cores are frozen, so their polarisation is left out. Semicore r²SCAN frees the s and p shells under the metals' d shells, with their _sv_GW potentials at 520 eV. In, Ga and Zn count as bonded to O within 2.65, 2.35 and 2.5 Å, and to H within 2.45, 2.2 and 2.25, and H to O within 1.3. Against PySCF's r²SCAN with all electrons in 11 small molecules, the gradients at In, Ga and Zn were on average 10 to 12% too small with the usual potentials, and 2 to 4% with semicore ones, which free the next s and p shells. With either they were about 4% too small at O, and 3% too large at H. In four cells of amorphous InGaZnO₄, semicore potentials raised In's by 10%, Ga's by 9% and Zn's by 4%. No value here is corrected for that. In five defects' cells with the usual potentials, a cutoff of 600 eV or four k-points moved an element's in r²SCAN by under 1% on average. No larger cell was tried, and no second code has repeated a film. Against seven measured couplings of Zn, Ga and O in crystalline oxides and hydroxides, r²SCAN's median miss was 20%, which misses our bar of 15%, LAK's 20% and HSE06's 18%. r²SCAN's were 20 to 26% too small at three Ga, 43% at the one Zn, and up to 17% too large at three O. With semicore potentials, which we tried afterwards, its median miss was 18%. We found none at In or H, or in a film."], "members": [{"member": "cell 1", "r²SCAN": 4.76, "LAK": 4.46, "HSE06": 4.92, "semicore r²SCAN": 4.77}, {"member": "cell 2", "r²SCAN": 4.76, "LAK": 4.47, "HSE06": 4.92, "semicore r²SCAN": 4.78}, {"member": "cell 3", "r²SCAN": 4.67, "LAK": 4.39, "HSE06": 4.82, "semicore r²SCAN": 4.68}, {"member": "cell 4", "r²SCAN": 4.74, "LAK": 4.45, "HSE06": 4.9, "semicore r²SCAN": 4.75}, {"member": "cell 5", "r²SCAN": 4.62, "LAK": 4.33, "HSE06": 4.78, "semicore r²SCAN": 4.63}, {"member": "cell 6", "r²SCAN": 4.81, "LAK": 4.5, "HSE06": 4.97, "semicore r²SCAN": 4.82}, {"member": "cell 7", "r²SCAN": 4.89, "LAK": 4.57, "HSE06": 5.05, "semicore r²SCAN": 4.9}, {"member": "cell 8", "r²SCAN": 4.83, "LAK": 4.51, "HSE06": 5.01, "semicore r²SCAN": 4.84}], "agreement": {"margin": 0.02, "all methods": {"on_each_member's_sign": {"agree": 8, "disagree": 0}, "on_each_pair's_order": {"agree": 24, "disagree": 0, "too_close_to_tell": 4}}, "LAK against r²SCAN": {"on_each_member's_sign": {"agree": 8, "disagree": 0}, "on_each_pair's_order": {"agree": 24, "disagree": 0, "too_close_to_tell": 4}, "mean_difference": -0.3, "mean_absolute_difference_as_percent_of_the_mean_size": 6.3, "mean_absolute_difference_in_changes_between_members_as_percent_of_their_mean_size": 17.2}, "HSE06 against r²SCAN": {"on_each_member's_sign": {"agree": 8, "disagree": 0}, "on_each_pair's_order": {"agree": 24, "disagree": 0, "too_close_to_tell": 4}, "mean_difference": 0.161, "mean_absolute_difference_as_percent_of_the_mean_size": 3.4, "mean_absolute_difference_in_changes_between_members_as_percent_of_their_mean_size": 7.2}, "semicore r²SCAN against r²SCAN": {"on_each_member's_sign": {"agree": 8, "disagree": 0}, "on_each_pair's_order": {"agree": 24, "disagree": 0, "too_close_to_tell": 4}, "mean_difference": 0.0113, "mean_absolute_difference_as_percent_of_the_mean_size": 0.2, "mean_absolute_difference_in_changes_between_members_as_percent_of_their_mean_size": 2.4}}}]}